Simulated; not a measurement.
{"formula": "Ca3W2N6", "space_group": "I4/mmm", "property": "Seebeck coefficient against doping and temperature", "of": {"carriers": "holes"}, "method": {"name": "Boltzmann equation at a constant relaxation time, on HSE06's bands with spin–orbit coupling, as our own script fitted them to its levels and r²SCAN's", "program": "The DFT code and BoltzTraP2 26.3.1", "known_error": "In our tests on five undoped semimetals at 300 K, it had the wrong sign in two, and missed the measured coefficients by 8 to 79 μV/K, while it gave another, Fe₂VAl, a false gap of about 1 eV. In later tests with the DFT code on ScAs and WSi₂, whose bands overlap by over 1 eV, it had the right signs, and missed their small coefficients by up to 7 μV/K. Our only test on a doped crystal whose bands overlap by over 0.1 eV in r²SCAN was Cu₃SbSe₄, which is really a semiconductor, and there it missed measured coefficients by up to 370 μV/K. Our checks add no k-points between the lines that a note describes, so a value can occasionally be off by several times what they show, above all where many bands cross near an edge, as in a supercell."}, "notes": ["Each mass is that of one parabolic band with as many holes and the same conductivity or Seebeck coefficient. Those are of the holes alone, and count the undoped crystal's own among them.", "While one sign of carrier conducts, the coefficient depends on how the relaxation time changes with energy, and not on its length. The second set of values has scattering in proportion to the density of states, which in doped crystals missed measurements by more, nearly always falling short, and sometimes had the wrong sign. Among undoped semimetals it had the measured sign in CoSi, NbP, NbAs, TaAs and ScAs, but on r²SCAN's bands not in Fe₂VAl.", "Doping only moves the Fermi level in the static crystal's bands, which is crude at 10²¹ per cm³. Phonon drag and polarons are left out, and whether the crystal can be so doped or so heated isn't calculated."], "caution": "Some of these results are doubtful; see the notes after them.", "values": {"net_doping_per_cm3": [1e+18, 1e+19, 1e+20, 1e+21], "seebeck_coefficient_microvolt_per_K": {"300 K": [-2, -2, -2, 4], "600 K": [-2, -2, -1, 6], "900 K": [-3, -3, -2, 7]}, "seebeck_coefficient_with_scattering_by_density_of_states_microvolt_per_K": {"300 K": [-6, -7, -12, 0], "600 K": [-24, -24, -26, -14], "900 K": [-44, -44, -43, -25]}, "seebeck_coefficient_by_axis_microvolt_per_K": {"a": {"300 K": [-2, -2, -2, 4], "600 K": [-2, -2, -1, 6], "900 K": [-3, -3, -2, 7]}, "c": {"300 K": [null, null, null, null], "600 K": [null, null, null, null], "900 K": [null, null, null, null]}}, "conductivity_over_relaxation_time_1e18_per_ohm_m_s": {"300 K": [83, 83, 83, 87], "600 K": [84, 84, 83, 87], "900 K": [85, 85, 85, 87]}, "conductivity_over_relaxation_time_by_axis_1e18_per_ohm_m_s": {"a": {"300 K": [120, 120, 120, 130], "600 K": [130, 130, 130, 130], "900 K": [130, 130, 130, 130]}, "c": {"300 K": [null, null, null, null], "600 K": [null, null, null, null], "900 K": [null, null, null, null]}}, "undoped_seebeck_coefficient_microvolt_per_K": {"300 K": -2, "600 K": -2, "900 K": -3}, "undoped_seebeck_coefficient_with_scattering_by_density_of_states_microvolt_per_K": {"300 K": -6, "600 K": -24, "900 K": -44}, "undoped_seebeck_coefficient_by_axis_microvolt_per_K": {"a": {"300 K": -2, "600 K": -2, "900 K": -3}, "c": {"300 K": null, "600 K": null, "900 K": null}}, "undoped_conductivity_over_relaxation_time_1e18_per_ohm_m_s": {"300 K": 83, "600 K": 84, "900 K": 85}, "undoped_conductivity_over_relaxation_time_by_axis_1e18_per_ohm_m_s": {"a": {"300 K": 120, "600 K": 130, "900 K": 130}, "c": {"300 K": null, "600 K": null, "900 K": null}}, "undoped_carriers_of_each_sign_per_cm3": {"300 K": 4.9e+20, "600 K": 5e+20, "900 K": 5.2e+20}, "fermi_level_below_the_valence_band_top_eV": {"300 K": [0.24, 0.25, 0.27, 0.45], "600 K": [0.24, 0.24, 0.26, 0.45], "900 K": [0.23, 0.23, 0.25, 0.44]}, "conductivity_mass_in_electron_masses": {"300 K": [0.74, 0.74, 0.75, 0.82], "600 K": [0.75, 0.75, 0.76, 0.83], "900 K": [0.77, 0.77, 0.78, 0.84]}, "seebeck_mass_in_electron_masses": {"300 K": [0.63, 0.63, 0.65, 0.99], "600 K": [0.73, 0.73, 0.75, 0.94], "900 K": [0.78, 0.78, 0.8, 0.9]}, "highest_power_factor_over_relaxation_time_1e10_W_per_m_K2_s": {"300 K": null, "600 K": 0.32, "900 K": 0.43}, "doping_at_that_power_factor_per_cm3": {"300 K": null, "600 K": 1e+21, "900 K": 1e+21}, "seebeck_coefficient_at_that_power_factor_microvolt_per_K": {"300 K": null, "600 K": 6, "900 K": 7}, "overlap_of_these_bands_eV": 0.86}, "structure": {"cell": {"a": 3.884, "c": 19.691}, "sites": [["Ca", "2a", 0, 0, 0], ["Ca", "4e", 0, 0, 0.1824], ["W", "4e", 0, 0, 0.3959], ["N", "4e", 0, 0, 0.3042], ["N", "8g", 0, 0.5, 0.0835]], "relaxed_in": "r²SCAN", "starting_structure": "a guess, made by putting other elements into another crystal's structure, and relaxing or resizing it with learned potentials"}, "ground_state": {"method": "r²SCAN", "program": "dft", "energy_above_hull_meV_per_atom": 0, "magnetic_order": "none"}, "notes_on_the_results": {"notes": ["The bands are r²SCAN's, corrected by a fit to HSE06's own levels at 53 k-points. Near the edges the fit misses a point that is left out of it by about 2 meV, on average.", "The bands have an overlap of 0.86 eV, against an overlap of 1.07 eV in r²SCAN with spin–orbit coupling. A narrow gap or an overlap can change much with the method, and these results with it. HSE06 was made self-consistent on a thin k-mesh, which can widen a narrow gap by about 0.05 eV.", "Within 0.3 eV of their top, the valence bands have maxima at the zone-boundary point k = (0.5, 0.5, 0) (one valley). Here k is in the reciprocal axes of the conventional cell. Valleys with a barrier of under 15 meV between them count as one. Where two bands cross, the interpolation can make the crossing look like a valley.", "The sums count the calculated bands' states within 1.2 eV of the band edges, with BoltzTraP2's limit on the Fermi function's argument (fd._FD_XMAX) set to 60. For the second set, our script finds the mean squared velocity at each energy in bins of 0.005 meV, on up to eight randomly shifted k-meshes.", "BoltzTraP2 interpolated the bands from 990 k-points that symmetry leaves distinct, and misses further points in and around the overlap by about 1 meV. The crystal's lattice planes lie up to 9.8 Å apart, so each k-point near a band edge was put on a line of 16 across the zone, at right angles to those planes. As a check, the sums were repeated with lines of half as many, and with a Fourier series that is smoother from one line to the next, and on a coarser mesh of the interpolated bands, each time with other random shifts. That changes the given tables of Seebeck coefficients and conductivities by 2% or less, with a coefficient's size taken as at least 86 μV/K and at most 500. Any that it changes by over 5%, or doesn't give, is null, as is an axis's coefficient wherever its conductivity is. So is any mass or power factor that rests on one, or itself changes by over 10%, or whose best doping isn't settled. The values along an axis are null wherever it conducts under 2% as well as the best, since the fit's errors of a few meV can exceed the bands' own dispersion along it.", "If the real crystal has a gap, even HSE06 may leave it too narrow or closed, since the structure was relaxed without one, which can move the bonds that set it.", "The undoped crystal's own electrons and holes change the coefficient by 10 μV/K or more up to 10²¹ per cm³ at 300 K, up to 10²¹ at 600 K and up to 10²¹ at 900 K, and the second set's often at heavier doping and lower temperature too. Those values, of which some even have their sign reversed, hang on the overlap, and on giving electrons and holes the same relaxation time.", "The undoped values hang on the overlap, and the coefficient above all on the assumption that electrons and holes have the same relaxation time.", "The values without an axis are for grains of all orientations side by side. It can conduct under 5% as well along c as it does at best, so the coefficient there is of little use, and a few carriers of the other sign can set it.", "The highest power factor is sought among the dopings of 10¹⁷ to 10²¹ per cm³ that give the coefficient the carriers' own sign, and leave the Fermi level within 0.5 eV of the overlap. At 600 and 900 K it is still rising at one of those limits. At 600 and 900 K its coefficient is under 100 μV/K in size, so the carriers' own conduction of heat would leave a poor thermoelectric.", "The remaining notes are on the crystal's structure and ground state.", "The crystal's relaxation began in space group C2 with 11 atoms in the primitive cell, and ended within 0.03 Å of the higher symmetry of space group I4/mmm."]}, "run_times": {"this_property": ["r²SCAN+SOC single point with band energies, 10 runs (11 atoms, 512 k-points): from 13 s (bands at 35 k-points) to 33 s (bands at 104 k-points) on 16 vCPUs, summing to 4.0 min.", "Gaussian-process model of a hybrid's correction to the bands, 3 runs: 1 to 2 s each on 4 vCPUs (AMD EPYC), summing to 5 s.", "HSE06+SOC single point with band energies, 2 runs (11 atoms, 25 k-points, light settings): 39 s (bands at 20 k-points) and 2.3 min (bands at 27 k-points) on 16 vCPUs.", "r²SCAN+SOC single point with band energies, 3 runs (11 atoms, 512 k-points, bands at 130 k-points): 96 s to 3.2 min each on 16 vCPUs (Intel Xeon), summing to 8.0 min.", "BoltzTraP2, band interpolation and Boltzmann transport, 4 runs (11 atoms, 6 bands): from 21 s to 46 s (both of those: 990 irreducible k-points) on 4 vCPUs (Intel Xeon), summing to 2.2 min.", "BoltzTraP2, band interpolation and search for valleys (11 atoms, 6 bands, 606 irreducible k-points): 20 s on 4 vCPUs (Intel Xeon).", "Together these used 4.2 vCPU-hours."]}}